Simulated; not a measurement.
{"formula": "Sr3CoNb2O9", "space_group": "C2/m", "property": "orbital make-up of the electronic states", "method": {"name": "r²SCAN+U (U = 2.3 eV on Co), with Löwdin's projections of the states", "program": "our DFT code", "known_error": "In our tests on eleven compounds of Cr to Ni, VASP's U, which acts on other orbitals than our DFT code's, gave the d states 1 to 9 points more of the valence edge, in one made the lowest empty state another band's, and moved the d states' centre up by up to 0.4 eV and the anion's p down by up to 0.6 in the five where those were compared, while another choice of orbitals often changes a share by 10 to 60% of itself."}, "notes": ["Our DFT code projects the states on free atoms' orbitals, made orthogonal by Löwdin's method, and our own script averages over energy, so counts and shares are approximate.", "A shell's centre is the mean energy of the middle 80% of its filled states, over all its element's atoms, and its marks are the means around their 10% and 90% points. Its count includes its share of the bonds, so a formally empty shell has one too.", "What a shell has below the lowest energy that is counted, as in the 2s bands of N, O and F, is left out, so its count can be short.", "Energies are from the valence-band top, and states are counted down to −12 eV. A shell may have gaps between its marks, so its centre is a mean and needn't be a level. Weight in a distant band can pull a mark far out, and the centre too.", "The U lowers the filled states of the shell that it acts on and raises the empty ones, so these figures depend on its size.", "The shares of the highest filled and the lowest empty state are means over any states that are degenerate with them. Those within 0.3 eV can differ, since a flatter band nearby can outweigh that state.", "The rest of the states lies in shells that aren't named, such as most elements' outer s, or in no orbital, as between the atoms. Most metals' empty p shells aren't projected on, so their neighbours' counts and shares take in part of that weight.", "The empty d shell of Sr is projected on for the shares, and not for the counts.", "The d shell of Sr is wide enough to take in part of the neighbours' states, so its weight in the filled states can be too high.", "The remaining notes are on the crystal's structure and ground state.", "In our tests on oxides, the gap in r²SCAN with a U missed measured ones by 0.5 eV on average, and was about as often too wide as too narrow.", "r²SCAN+U can choose the wrong magnetic order, or give one to a crystal that really has none.", "With a U, an order of the d orbitals can distort a crystal far more than it really does."], "caution": "The crystal's structure or ground state is in some doubt; see the notes after the results.", "structure": {"cell": {"a": 9.822, "b": 5.665, "c": 6.966, "beta": 90.09}, "sites": [["Sr", "2a", 0, 0, 0], ["Sr", "4i", 0.3358, 0, 0.3347], ["Co", "2c", 0, 0, 0.5], ["Nb", "4i", 0.3326, 0, 0.8207], ["O", "2b", 0, 0.5, 0], ["O", "4e", 0.25, 0.25, 0], ["O", "4i", 0.1679, 0, 0.6758], ["O", "8j", 0.0854, 0.2553, 0.328]], "relaxed_in": "r²SCAN+U (U = 2.3 eV on Co)", "starting_structure": "a calculated one from the Alexandria database"}, "values": {"filled_shells": {"Co 3d": {"electrons_per_atom": 7.1, "centre_eV": -2.42, "lower_mark_eV": -5.3, "upper_mark_eV": -0.1}, "Nb 4d": {"electrons_per_atom": 2.6, "centre_eV": -4.57, "lower_mark_eV": -5.7, "upper_mark_eV": -2.9}, "O 2p": {"electrons_per_atom": 5.1, "centre_eV": -3.07, "lower_mark_eV": -5.2, "upper_mark_eV": -1.3}}, "shares_within_0.3_eV_of_the_valence_band_top_percent": {"Co 3d": 74, "O 2p": 21, "Nb 4d": 3, "Sr 4d": 1, "the rest": 1}, "shares_within_0.3_eV_of_the_conduction_band_bottom_percent": {"Nb 4d": 58, "Co 3d": 20, "O 2p": 13, "Sr 4d": 6, "the rest": 3}, "shares_of_the_highest_filled_state_percent": {"Co 3d": 74, "O 2p": 23, "Sr 4d": 1, "Nb 4d": 1, "the rest": 1}, "shares_of_the_lowest_empty_state_percent": {"Nb 4d": 57, "Co 3d": 20, "O 2p": 11, "Sr 4d": 8, "the rest": 3}}, "ground_state": {"method": "r²SCAN+U", "program": "our DFT code", "energy_above_hull_meV_per_atom": 0, "magnetic_order": "antiferromagnetic"}, "notes_on_the_results": {"notes": ["The remaining notes are on the crystal's structure and ground state.", "The crystal's structure is within 0.1 Å of space group P-3m1.", "The crystal's relaxation began in space group P-3m1 with 15 atoms in the primitive cell, and didn't keep that symmetry.", "The electrons with a U may settle in several states, and this is the lowest that a search found in this cell."]}, "run_times": {"this_property": ["Our DFT code, r²SCAN+U single point with density of states, 2 runs (30 atoms, 60 k-points, 480-point k-mesh for the density of states, spin-polarised): 3.8 to 4.3 min each on 16 vCPUs (AMD EPYC).", "Of these, the runs added for the analysis of the shells (methods run: r²SCAN+U) used 61 vCPU-minutes.", "Of these, the runs added for the analysis of the band edges (methods run: r²SCAN+U) used 68 vCPU-minutes.", "A calculation may also rest on runs that weren't added for it."]}}